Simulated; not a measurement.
{"formula": "SrSbS2F", "space_group": "P4/nmm", "property": "band gap under pressure", "method": {"name": "r²SCAN+rVV10, from cells of slightly less and more volume with the shape and atoms relaxed, at 0 K", "program": "dft", "known_error": "In our tests of r²SCAN on nine mostly stiff crystals without moments, the gap's dE/d ln V was on average 1.0 eV from the measured one and its dE/dP 7 meV per GPa, though a soft crystal's error per GPa can be many times that."}, "notes": ["Its molecules, chains or layers are only weakly bound to one another, so the modulus, and any slope per GPa, is rough.", "The slopes leave out spin–orbit coupling, which can change them."], "caution": "Some of these results are doubtful; see the notes after them.", "values": {"gap_slope_with_pressure_meV_per_GPa": -33.9, "gap_slope_with_log_volume_eV": 1.85, "least_direct_gap_slope_with_log_volume_eV": 1.85, "hydrostatic_bulk_modulus_GPa": 54.6}, "structure": {"origin_choice": 2, "cell": {"a": 3.967, "c": 13.76}, "sites": [["Sr", "2c", 0.25, 0.25, 0.1061], ["Sb", "2c", 0.25, 0.25, 0.6329], ["S", "2c", 0.25, 0.25, 0.3824], ["S", "2c", 0.25, 0.25, 0.8059], ["F", "2a", 0.75, 0.25, 0]], "relaxed_in": "r²SCAN+rVV10", "starting_structure": "a calculated one from the Open Quantum Materials Database"}, "ground_state": {"method": "r²SCAN+rVV10", "program": "dft", "energy_above_hull_meV_per_atom": 38, "band_gap_eV": 0.26, "band_gap_with_spin_orbit_eV": 0.18, "magnetic_order": "none"}, "notes_on_the_results": {"notes": ["With 1% less and more volume (steps of 0.01 in ln V), and the shape and atoms relaxed, the pressure changes by +0.57 and −0.53 GPa, which is a bulk modulus of 54.6 GPa. Each 1% of volume changes a by 0.23% and c by 0.55%.", "The r²SCAN+rVV10 gap changes by −17 meV when squeezed and by +20 meV when stretched, so dE/d ln V is 1.85 eV and dE/dP is −33.9 meV per GPa.", "The gap stays direct, so the least direct gap has nearly the same slope.", "A small strain leads to a lower energy, so the structure may be unstable, and these results are for it with its symmetry kept.", "The remaining notes are on the crystal's structure and ground state.", "The crystal lies 38 meV per atom above another structure of this formula, one from OQMD in space group P-1.", "In r²SCAN+rVV10, a gap as narrow as this crystal's is often half the real one, or less."]}, "run_times": {"this_property": ["r²SCAN+rVV10 relaxation in a fixed cell, 5 runs (10 atoms, 196 k-points): from 9 s (3 steps) to 13 s (5 steps) on 16 vCPUs, summing to 52 s.", "r²SCAN+rVV10 single point with band energies, 3 runs (10 atoms, 128 k-points, bands at 73 k-points): 7 to 8 s each on 16 vCPUs (AMD EPYC), summing to 23 s.", "Together these used 20 vCPU-minutes."]}}